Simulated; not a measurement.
{"formula": "RbNiCl3", "space_group": "P6_3/mmc", "property": "Bader charges", "method": {"name": "r²SCAN+U (U = 2.4 eV on Ni), with Bader's analysis of the density", "program": "our DFT code", "known_error": "In our tests on over 100 crystals, our DFT code's and VASP's mean charges of an element differed by 0.01 e in the median, and by about 0.3 e at most, in perchlorates, where our DFT code's match a calculation with all the electrons."}, "notes": ["A Bader charge is not an oxidation state: in a salt it's usually smaller, and in an alloy it also counts how the atoms share the space.", "Our own script averages the atoms' charges, and gives any maximum of the density on a bond between two like atoms of a non-metal or metalloid to those atoms.", "The remaining notes are on the crystal's structure and ground state.", "In our tests on five chlorides and bromides, the gap in r²SCAN with a U was up to 1.5 eV too narrow.", "r²SCAN+U can choose the wrong magnetic order, or give one to a crystal that really has none."], "values": {"mean_charges_e": {"Rb": 0.89, "Ni": 1.16, "Cl": -0.69}, "mean_basin_volumes_Å3": {"Rb": 28.4, "Ni": 10.0, "Cl": 29.1}}, "structure": {"cell": {"a": 6.997, "c": 5.928}, "sites": [["Rb", "2c", "1/3", "2/3", 0.25], ["Ni", "2a", 0, 0, 0], ["Cl", "6h", 0.8425, 0.685, 0.25]], "relaxed_in": "r²SCAN+U (U = 2.4 eV on Ni)", "starting_structure": "a measured one from the Crystallography Open Database"}, "ground_state": {"method": "r²SCAN+U", "program": "our DFT code", "energy_above_hull_meV_per_atom": 0, "magnetic_order": "antiferromagnetic"}, "run_times": {"this_property": ["Our DFT code, r²SCAN+U single point with Bader charges (20 atoms, 126 k-points, spin-polarised): 48 s on 16 vCPUs (AMD EPYC)."]}}